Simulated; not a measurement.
{"formula": "BaPtTe", "space_group": "P-6m2", "property": "plasma frequency and Fermi velocity", "method": {"name": "r²SCAN+rVV10", "program": "The DFT code and BoltzTraP2 26.3.1", "known_error": "In our tests on 28 metals, its plasma frequencies missed the measured ones by 13% in the median and were mostly too high, most of all in the magnets Fe and FeSn, at 1.7 and 2.6 times the measured."}, "notes": ["BoltzTraP2 interpolated the bands from 1200 irreducible k-points. The sums over the Fermi surface are at 300 K, without spin–orbit coupling. The plasma frequency is Drude's, unscreened. All electrons are taken to have one mean free path λ, which isn't calculated. Correlations that make electrons heavier are left out."], "caution": "Some of these results are doubtful; see the notes after them.", "values": {"plasma_frequency_eV": 1.39, "rms_fermi_velocity_1e5_m_per_s": 6.5, "resistivity_times_mean_free_path_1e-16_ohm_m2": 176, "lowest_plasma_frequency_eV": 0.6, "highest_plasma_frequency_eV": 1.65, "resistivity_times_mean_free_path_along_best_axis_1e-16_ohm_m2": 128, "resistivity_times_mean_free_path_along_worst_axis_1e-16_ohm_m2": 689}, "structure": {"cell": {"a": 4.645, "c": 4.599}, "sites": [["Ba", "1a", 0, 0, 0], ["Pt", "1d", "1/3", "2/3", 0.5], ["Te", "1f", "2/3", "1/3", 0.5]], "relaxed_in": "r²SCAN+rVV10", "starting_structure": "a calculated one from the Alexandria database"}, "ground_state": {"method": "r²SCAN+rVV10", "program": "dft", "energy_above_hull_meV_per_atom": 123, "magnetic_order": "none"}, "notes_on_the_results": {"notes": ["The plasma frequency is 1.65 eV in the ab plane and 0.60 along c, with a root mean square of 1.39. On their own k-mesh, these sums have 0.050 states per eV and atom at the Fermi level.", "The resistivity times λ is 128 × 10⁻¹⁶ Ω m² in the ab plane and 689 along c, with a harmonic mean of 176.", "In this method it has few carriers, whose number rests on a slight overlap of the bands, so these figures are only rough."]}, "run_times": {"this_property": ["r²SCAN+rVV10 single point with band energies, 6 runs (3 atoms, 9×9×9 k-mesh): from 10 s (bands at 320 k-points) to 20 s (bands at 84 k-points) on 4 vCPUs, summing to 92 s.", "r²SCAN+rVV10 single point with band energies (3 atoms, 9×9×9 k-mesh, bands at 1,200 k-points): 9 s on 16 vCPUs (Intel Xeon).", "BoltzTraP2, band interpolation and Boltzmann transport, 4 runs (3 atoms, 3 bands): from 5 s (84 irreducible k-points) to 12 s (1,200 irreducible k-points) on 4 vCPUs (Intel Xeon), summing to 27 s.", "Together these used 10 vCPU-minutes."]}}